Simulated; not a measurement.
{"formula": "Sc2NiPtAs2", "space_group": "Pm", "property": "electric field gradients and quadrupole couplings", "method": {"name": "r²SCAN", "program": "our DFT code", "known_error": "In our tests on 74 crystals, 83 quadrupole couplings of various elements lay typically 10% from the measured ones, and within 25% four times in five, though small ones can be far off."}, "notes": ["The gradients are for atoms at rest. Vzz is the tensor's principal value of largest size. A coupling is the size of eQVzz/h, for the isotope's tabulated quadrupole moment Q (Stone, IAEA, INDC(NDS)-0833, 2021). A site's number counts its element's sites in the structure's order.", "Spin–orbit coupling is left out, which can move the gradients at and beside Pt. In our tests it moved some heavy elements' by next to nothing, and Bi's in Bi₂Se₃ by over half.", "The gradient at Ni1, Ni2, Ni3 and Ni4 is less sure than the known error says. In our repeats of gradients over 0.3 × 10²¹ V/m² that passed our other checks, our DFT code's and VASP's sizes differed by over a quarter at 17 of 48 sites of Ni and 12 of 44 of Ir, against 4% of all others.", "The remaining notes are on the crystal's structure and ground state.", "With spin–orbit coupling a gap in r²SCAN is usually too narrow, so it needn't be nearer the real one than the gap without."], "caution": "Some of these results are doubtful; see the notes after them.", "values": {"sites": {"Sc1": {"Vzz_1e21_V_per_m2": 0.198, "asymmetry": 0.63, "isotope": "45Sc", "quadrupole_coupling_size_MHz": 1.05, "highest_NQR_line_MHz": 0.216}, "Sc2": {"Vzz_1e21_V_per_m2": 1.11, "asymmetry": 0.31, "isotope": "45Sc", "quadrupole_coupling_size_MHz": 5.91, "highest_NQR_line_MHz": 1.25}, "Sc3": {"Vzz_1e21_V_per_m2": 0.74, "asymmetry": 0.13, "isotope": "45Sc", "quadrupole_coupling_size_MHz": 3.94, "highest_NQR_line_MHz": 0.843}, "Sc4": {"Vzz_1e21_V_per_m2": 0.7, "asymmetry": 0.19, "isotope": "45Sc", "quadrupole_coupling_size_MHz": 3.74, "highest_NQR_line_MHz": 0.798}, "Sc5": {"Vzz_1e21_V_per_m2": 0.98, "asymmetry": 0.53, "isotope": "45Sc", "quadrupole_coupling_size_MHz": 5.19, "highest_NQR_line_MHz": 1.08}, "Sc6": {"Vzz_1e21_V_per_m2": 0.68, "asymmetry": 0.29, "isotope": "45Sc", "quadrupole_coupling_size_MHz": 3.61, "highest_NQR_line_MHz": 0.767}, "Sc7": {"Vzz_1e21_V_per_m2": -0.74, "asymmetry": 0.35, "isotope": "45Sc", "quadrupole_coupling_size_MHz": 3.92, "highest_NQR_line_MHz": 0.83}, "Sc8": {"Vzz_1e21_V_per_m2": 0.79, "asymmetry": 0.86, "isotope": "45Sc", "quadrupole_coupling_size_MHz": 4.22, "highest_NQR_line_MHz": 0.833}, "Ni1": {"Vzz_1e21_V_per_m2": -0.37, "asymmetry": 0.25, "isotope": "61Ni", "quadrupole_coupling_size_MHz": 1.44, "highest_NQR_line_MHz": 0.729}, "Ni2": {"Vzz_1e21_V_per_m2": -1.54, "asymmetry": 0.25, "isotope": "61Ni", "quadrupole_coupling_size_MHz": 6.04, "highest_NQR_line_MHz": 3.05}, "Ni3": {"Vzz_1e21_V_per_m2": 0.39, "asymmetry": 0.85, "isotope": "61Ni", "quadrupole_coupling_size_MHz": 1.51, "highest_NQR_line_MHz": 0.842}, "Ni4": {"Vzz_1e21_V_per_m2": -1.37, "asymmetry": 0.02, "isotope": "61Ni", "quadrupole_coupling_size_MHz": 5.36, "highest_NQR_line_MHz": 2.68}, "Pt1": {"Vzz_1e21_V_per_m2": null}, "Pt2": {"Vzz_1e21_V_per_m2": null}, "Pt3": {"Vzz_1e21_V_per_m2": null}, "Pt4": {"Vzz_1e21_V_per_m2": null}, "As1": {"Vzz_1e21_V_per_m2": -0.88, "asymmetry": 0.4, "Vzz_axis": "at 15° to its shortest bond (to Ni)", "isotope": "75As", "quadrupole_coupling_size_MHz": 6.65, "highest_NQR_line_MHz": 3.41}, "As2": {"Vzz_1e21_V_per_m2": 2.11, "asymmetry": 0.64, "Vzz_axis": "towards a neighbouring Pt", "isotope": "75As", "quadrupole_coupling_size_MHz": 15.9, "highest_NQR_line_MHz": 8.45}, "As3": {"Vzz_1e21_V_per_m2": -3.48, "asymmetry": 0.37, "Vzz_axis": "at 22° to its shortest bond (to Ni)", "isotope": "75As", "quadrupole_coupling_size_MHz": 26.2, "highest_NQR_line_MHz": 13.4}, "As4": {"Vzz_1e21_V_per_m2": -2.0, "asymmetry": 0.83, "Vzz_axis": "at 21° to its shortest bond (to Ni)", "isotope": "75As", "quadrupole_coupling_size_MHz": 15.1, "highest_NQR_line_MHz": 8.36}, "As5": {"Vzz_1e21_V_per_m2": 2.79, "asymmetry": 0.99, "isotope": "75As", "quadrupole_coupling_size_MHz": 21.0, "highest_NQR_line_MHz": 12.1}, "As6": {"Vzz_1e21_V_per_m2": -2.03, "asymmetry": 0.28, "Vzz_axis": "along b", "isotope": "75As", "quadrupole_coupling_size_MHz": 15.2, "highest_NQR_line_MHz": 7.72}, "As7": {"Vzz_1e21_V_per_m2": 1.42, "asymmetry": 0.34, "Vzz_axis": "at 61° to its shortest bond (to Pt)", "isotope": "75As", "quadrupole_coupling_size_MHz": 10.6, "highest_NQR_line_MHz": 5.43}, "As8": {"Vzz_1e21_V_per_m2": 2.81, "asymmetry": 0.13, "Vzz_axis": "towards a neighbouring Pt", "isotope": "75As", "quadrupole_coupling_size_MHz": 21.1, "highest_NQR_line_MHz": 10.6}}}, "structure": {"cell": {"a": 7.333, "b": 4.211, "c": 13.994, "beta": 99.66}, "sites": [["Sc", "1a", 0, 0, 0], ["Sc", "1a", 0.2401, 0, 0.7505], ["Sc", "1a", 0.4878, 0, 0.503], ["Sc", "1a", 0.7451, 0, 0.2421], ["Sc", "1b", 0.0061, 0.5, 0.5051], ["Sc", "1b", 0.2435, 0.5, 0.2416], ["Sc", "1b", 0.502, 0.5, 0.0046], ["Sc", "1b", 0.7619, 0.5, 0.7574], ["Ni", "1a", 0.1833, 0, 0.566], ["Ni", "1a", 0.6879, 0, 0.0595], ["Ni", "1a", 0.9393, 0, 0.8168], ["Ni", "1b", 0.1847, 0.5, 0.0588], ["Pt", "1a", 0.4331, 0, 0.3107], ["Pt", "1b", 0.4378, 0.5, 0.8151], ["Pt", "1b", 0.6862, 0.5, 0.5664], ["Pt", "1b", 0.9346, 0.5, 0.3122], ["As", "1a", 0.1233, 0, 0.3823], ["As", "1a", 0.3699, 0, 0.1166], ["As", "1a", 0.6378, 0, 0.8803], ["As", "1a", 0.885, 0, 0.6328], ["As", "1b", 0.1173, 0.5, 0.8791], ["As", "1b", 0.3616, 0.5, 0.6248], ["As", "1b", 0.622, 0.5, 0.3759], ["As", "1b", 0.8724, 0.5, 0.1176]], "relaxed_in": "r²SCAN", "starting_structure": "a calculated one from the Open Quantum Materials Database"}, "ground_state": {"method": "r²SCAN", "program": "our DFT code", "energy_above_hull_meV_per_atom": 39, "magnetic_order": "none"}, "notes_on_the_results": {"notes": ["In 10²¹ V/m², Vzz comes out as +6.9 (asymmetry 0.52) at Pt1, +1.26 (asymmetry 0.89) at Pt2, −1.31 (asymmetry 0.35) at Pt3 and +6.25 (asymmetry 0.44) at Pt4. That isn't given as a value, since it's what is left of large parts that cancel, on which our codes have disagreed.", "By Löwdin's projections, As3's p orbital along the axis of Vzz holds 1.36 electrons, and the two across it 1.32 each on average; As5's p orbital along the axis of Vzz holds 1.33 electrons, and the two across it 1.36 each on average; As8's p orbital along the axis of Vzz holds 1.33 electrons, and the two across it 1.37 each on average. These counts move charge from anions to cations, so they compare only between sites with like neighbours, and to about 0.03 electron. In our tests an imbalance of under 0.2 electron followed the gradient poorly.", "Where the asymmetry is near 1, Vzz's sign and axis say little.", "The remaining notes are on the crystal's structure and ground state.", "The ground state's band edges weren't searched for again with spin–orbit coupling, so its gap with that may be too wide.", "In r²SCAN, a gap as narrow as this crystal's is often half the real one, or less."]}, "run_times": {"this_property": ["Our DFT code, r²SCAN single point with electric field gradients (24 atoms, 100 k-points): 76 s on 16 vCPUs (Intel Xeon).", "Our DFT code, r²SCAN single point (24 atoms, 100 k-points): 1.9 min on 16 vCPUs (Intel Xeon).", "Together these used 51 vCPU-minutes."]}}